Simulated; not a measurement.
{"step": "Al(CH3)2Cl* → Al(CH3)Cl* + CH3*", "covered_by": "Cl*, 8 in the cell, or 7.8 a nm²", "face": "IrAl(110)", "about": "Part of a network of reactions for the thermal atomic layer deposition of IrAl on itself. The slab was cut from the crystal at rev-vdW-DF2's lattice (a = 3.006 Å), and is 6.5 Å thick, with its lowest 50% of atoms held and Al and Ir outermost. In rev-vdW-DF2 it had the lowest surface energy, by only 1 to 3%, of 8 endings of 5 low-index faces that aren't polar, each in its smallest cell, at chemical potentials midway between those of the film's equilibria with its two neighbouring solids. In rev-vdW-DF2's tests of this slab with Cl, CO and an adatom, a finer k-mesh than the energies' moved an energy of adsorption by up to 0.04 eV (2.2%), a wider cell (where the site was the same) by 0.02 eV (1.0%), and more held layers by 0.08 eV (4.1%), where the percentages are of those energies' mean size.", "method": "Plane-wave PAW DFT in our DFT code. rev-vdW-DF2 made the structures and vibrations, from starts that learned potentials proposed, and r²SCAN+rVV10, optB88-vdW and RPBE are single points on those structures. optB88-vdW is close kin to rev-vdW-DF2, so their agreement shows little. RPBE has no dispersion, so it binds large fragments too weakly, to the slab and to each other. A star marks what is adsorbed. Energies are electronic, with no zero-point energy unless they say so. PET-MAD ran with D3 dispersion. The slab is Al32Ir32, with its lowest 32 atoms held, in a cell of 1.02 nm² by 27.5 Å, with a dipole correction. Its k-mesh is 2×2 shifted for structures and 3×3 for energies, which are extrapolated from a Gaussian smearing of 0.2 eV. Each energy had a search for lower electronic states. rev-vdW-DF2's also tested for a magnet, and the other methods have spin only where it found one. In a bond or a structure the slab's atoms are marked (s) and the layer's (l), and z is from the slab's highest atom under the layer alone. Atoms count as bonded within 1.22 times the sum of their covalent radii plus 0.1 Å, and hollows of different stacking aren't told apart. Wavenumbers are with the slab held still, so by the reduced mass the stretch of a bond to one of its atoms is too low, by up to about half where that atom is much the lighter. The layer is held still too, so the stretch of a heavy atom's bond to one of its light atoms can be several times too low. The layer's copies are spectators, and whatever the equation names is added to them. Every structure has that same count, which stay whole on the slab but are arranged anew, and its energy is taken against the layer alone, as its own search arranged it, which needn't be the lowest way. What is added can squeeze the spectators into the rest of a small cell, which can cost more than on a wide face at this coverage. Only a metal atom that is added, bare or in a complex, may bond to spectators, and not if one of its ligands is their like. Any other bond to one counts as another species, and so as another step. Whether such a layer would form, or last at a process's temperature, isn't tested here. Each reactant and product is at its lowest found, in a cell of its own with the whole layer. But Al(CH3)2Cl* was sought by landing the free molecule, so a lower form may lie behind a barrier. A path may pass through such a form, and the values still count from the given one.", "the_layer_alone_in_rev-vdW-DF2": {"copies_by_their_bonds": {"Cl to 2 Al and 1 Ir": 8}}, "search": "The learned potential PET-MAD began 36 scans and 80 guesses with the bonds half made, tried tops in 64 further arrangements of the spectators, and refined the lowest.", "known_errors": ["Against 15 barriers of small molecules on Ru, Rh, Ir and NiAl, derived from measurements (three are those of functionals that match molecular beams, one of them RPBE), the mean absolute error was 0.41 eV (46% of the mean size) in rev-vdW-DF2, 0.50 (55%) in r²SCAN+rVV10, 0.35 (39%) in optB88-vdW and 0.16 (18%) in RPBE. On average rev-vdW-DF2 put the 7 from the gas 0.56 eV (77%) too low, the 5 splittings on the surface 0.29 eV (31%) too low and the 3 recombinations 0.28 eV (22%) too high. In rev-vdW-DF2, 29 differences between them of over 0.2 eV (0.87 on average) were 58% off, and 86% had the right sign. So rev-vdW-DF2 missed our pass mark (0.2 eV and 25%, with differences under 50% off and 85% right in sign). RPBE met it. Trends between faces are barely tested. No measured case had a halogen, a precursor or a large ligand, or was on Mo or a silicide.", "In all 26 whole reactions that were checked against tabulated enthalpies (of metal halides, carbonyls and RuO₄), all four methods put the way from the gaseous precursor to the film too far uphill, by a mean 1.6 to 1.9 eV a molecule (47% to 57% of the mean size). Their spread doesn't show this error, and how it's shared among the steps is unknown.", "That check is of clean faces. Among spectators only two values were checked, water's binding among O on Ru and CO's barrier to burning among O on Rh (with 0.44 of a layer, against the measured 0.5), and the mean absolute error was 0.18 eV (20% of the mean size) in rev-vdW-DF2, 0.33 (37%) in r²SCAN+rVV10, 0.18 (21%) in optB88-vdW and 0.27 (30%) in RPBE. These are too few for a pass.", "A lower arrangement may exist. A fragment that is no step's reactant has seldom had such a start.", "Of 161 random states and tops on covered faces, a search twice as long from another seed found one lower by over 0.1 eV for 29 (18%), by 1.12 eV at most, and only a higher one for 25. It found one for 1 of the 2 that had none.", "In 14 random cases with no spin in the narrower cells, VASP's r²SCAN+rVV10 gave the saddles' heights over their two ends within 0.008 eV of this program's on average (1.0% of their mean size), and 0.04 eV at worst."], "outcome": "Its barrier is unknown, which doesn't show that the step is slow. The search with the potential found no path from these reactants to these products. That may mean that the layer leaves it no room or reacts with it, or only that the search failed.", "doubts": ["Some of these results are doubtful; see the notes after them."], "notes_on_the_results": {"doubts": ["Al(CH3)2Cl*, with the layer, moves an atom of the slab by about 0.85 Å, so it doesn't simply lie on the face as that was cut.", "In rev-vdW-DF2 3 of 5 starts of Al(CH3)2Cl* didn't stay as they were. The lowest of those bonded to a spectator, or changed or pushed off one, 1.59 eV below the given state, which may be short-lived.", "On PET-MAD 11 of 56 starts of Al(CH3)2Cl* broke up, so it may split where it reaches the slab, as most of those starts put it in a ready hole in the layer. Its state is only the lowest that stayed whole."]}, "run_times": ["a search for a fragment's layers with the learned potential PET-MAD (80 atoms): 2,032 s on 16 vCPUs (AMD EPYC).", "anneals by molecular dynamics, and relaxations with a learned potential, and not DFT (72 atoms): 93 s on one shared H100.", "relaxations with a learned potential, and not DFT (72 atoms): 2 s on one shared H100.", "rev-vdW-DF2 relaxation of a slab in our DFT code, 3 runs (72 atoms): 51 to 102 s each on 16 vCPUs (AMD EPYC).", "rev-vdW-DF2 single point on a slab in our DFT code, with a search for lower electronic states (72 atoms): 220 s on 16 vCPUs (AMD EPYC).", "a search for a fragment's poses with the learned potential PET-MAD (74 atoms): 494 s on 16 vCPUs (AMD EPYC).", "a search for a step's saddles with the learned potential PET-MAD, 2 runs (74 to 82 atoms): 607 to 868 s each on 16 vCPUs (Intel Xeon).", "a search for a fragment's poses among spectators with the learned potential PET-MAD (82 atoms): 553 s on 16 vCPUs (Intel Xeon)."]}